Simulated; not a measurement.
{"series": "Responses to fields and strains: Hf0.5Zr0.5O2 with n Ge on cation sites, in a cell of 32 formula units, as a (111) film at -2% strain", "what_changes": "the number n", "about": "These values are gathered from the members' own records, and the series may have further members that aren't given here. A pair of members is compared in the methods that have both. The methods disagree on it if two put it in opposite orders, each by more than any stated margin, and it's otherwise too close to tell if one is within that margin. Signs are counted likewise. A percentage is null where the mean size is within the margin. Agreement between methods doesn't show that they're right.", "quantities": [{"quantity": "the polar phase's static permittivity normal to the film", "methods_and_checks": ["DFT, for one domain at 0 K, from structures that the learned potential PET-MAD proposed. Each functional has its own relaxations. Against measurements, the static permittivity of stress-free cells in r²SCAN+rVV10 had errors of −31 to +145% (8 values) in HfO2 and its alloys and −11 to +27% (6 values) in ZrO2 and its alloys."], "members": [{"member": "n = 0 (Hf16Zr16O64)", "r²SCAN+rVV10": 23.0, "r²SCAN": 23.8, "PBEsol": 24.4, "LDA": 22.9}, {"member": "n = 2 (Hf15Zr15Ge2O64)", "r²SCAN+rVV10": 27.0, "r²SCAN": 28.2, "PBEsol": 28.4, "LDA": 25.4}], "agreement": {"margin": 0.3, "all methods": {"on_each_member's_sign": {"agree": 2, "disagree": 0}, "on_each_pair's_order": {"agree": 1, "disagree": 0}}, "r²SCAN against r²SCAN+rVV10": {"on_each_member's_sign": {"agree": 2, "disagree": 0}, "on_each_pair's_order": {"agree": 1, "disagree": 0}, "mean_difference": 1.0, "mean_absolute_difference_as_percent_of_the_mean_size": 4.0, "mean_absolute_difference_in_changes_between_members_as_percent_of_their_mean_size": 10.0}, "PBEsol against r²SCAN+rVV10": {"on_each_member's_sign": {"agree": 2, "disagree": 0}, "on_each_pair's_order": {"agree": 1, "disagree": 0}, "mean_difference": 1.4, "mean_absolute_difference_as_percent_of_the_mean_size": 5.6, "mean_absolute_difference_in_changes_between_members_as_percent_of_their_mean_size": 0.0}, "LDA against r²SCAN+rVV10": {"on_each_member's_sign": {"agree": 2, "disagree": 0}, "on_each_pair's_order": {"agree": 1, "disagree": 0}, "mean_difference": -0.85, "mean_absolute_difference_as_percent_of_the_mean_size": 3.4, "mean_absolute_difference_in_changes_between_members_as_percent_of_their_mean_size": 37.5}}}, {"quantity": "the polar phase's e33, in C/m²", "methods_and_checks": ["DFT, for one domain at 0 K, from structures that the learned potential PET-MAD proposed. Each functional has its own relaxations. Signs are for an axis along the polarisation, as counted from the fluorite structure. This quantity wasn't checked against measurements in HfO2 or ZrO2."], "members": [{"member": "n = 0 (Hf16Zr16O64)", "r²SCAN+rVV10": -1.94, "r²SCAN": -1.72, "PBEsol": -1.85, "LDA": -2.11}, {"member": "n = 2 (Hf15Zr15Ge2O64)", "r²SCAN+rVV10": -2.47, "r²SCAN": -2.25, "PBEsol": -2.36, "LDA": -2.52}], "agreement": {"margin": 0.015, "all methods": {"on_each_member's_sign": {"agree": 2, "disagree": 0}, "on_each_pair's_order": {"agree": 1, "disagree": 0}}, "r²SCAN against r²SCAN+rVV10": {"on_each_member's_sign": {"agree": 2, "disagree": 0}, "on_each_pair's_order": {"agree": 1, "disagree": 0}, "mean_difference": 0.22, "mean_absolute_difference_as_percent_of_the_mean_size": 10.0, "mean_absolute_difference_in_changes_between_members_as_percent_of_their_mean_size": 0.0}, "PBEsol against r²SCAN+rVV10": {"on_each_member's_sign": {"agree": 2, "disagree": 0}, "on_each_pair's_order": {"agree": 1, "disagree": 0}, "mean_difference": 0.1, "mean_absolute_difference_as_percent_of_the_mean_size": 4.5, "mean_absolute_difference_in_changes_between_members_as_percent_of_their_mean_size": 3.8}, "LDA against r²SCAN+rVV10": {"on_each_member's_sign": {"agree": 2, "disagree": 0}, "on_each_pair's_order": {"agree": 1, "disagree": 0}, "mean_difference": -0.11, "mean_absolute_difference_as_percent_of_the_mean_size": 5.0, "mean_absolute_difference_in_changes_between_members_as_percent_of_their_mean_size": 22.6}}}, {"quantity": "the polar phase's d33 with its plane clamped, in pm/V", "methods_and_checks": ["DFT, for one domain at 0 K, from structures that the learned potential PET-MAD proposed. Each functional has its own relaxations. Signs are for an axis along the polarisation, as counted from the fluorite structure. This quantity wasn't checked against measurements in HfO2 or ZrO2."], "members": [{"member": "n = 0 (Hf16Zr16O64)", "r²SCAN+rVV10": -3.1, "r²SCAN": -3.34, "PBEsol": -3.06, "LDA": -2.74}, {"member": "n = 2 (Hf15Zr15Ge2O64)", "r²SCAN+rVV10": -10.19, "r²SCAN": -12.85, "PBEsol": -10.0, "LDA": -5.18}], "agreement": {"margin": 0.05, "all methods": {"on_each_member's_sign": {"agree": 2, "disagree": 0}, "on_each_pair's_order": {"agree": 1, "disagree": 0}}, "r²SCAN against r²SCAN+rVV10": {"on_each_member's_sign": {"agree": 2, "disagree": 0}, "on_each_pair's_order": {"agree": 1, "disagree": 0}, "mean_difference": -1.45, "mean_absolute_difference_as_percent_of_the_mean_size": 21.8, "mean_absolute_difference_in_changes_between_members_as_percent_of_their_mean_size": 34.1}, "PBEsol against r²SCAN+rVV10": {"on_each_member's_sign": {"agree": 2, "disagree": 0}, "on_each_pair's_order": {"agree": 1, "disagree": 0}, "mean_difference": 0.115, "mean_absolute_difference_as_percent_of_the_mean_size": 1.7, "mean_absolute_difference_in_changes_between_members_as_percent_of_their_mean_size": 2.1}, "LDA against r²SCAN+rVV10": {"on_each_member's_sign": {"agree": 2, "disagree": 0}, "on_each_pair's_order": {"agree": 1, "disagree": 0}, "mean_difference": 2.68, "mean_absolute_difference_as_percent_of_the_mean_size": 40.4, "mean_absolute_difference_in_changes_between_members_as_percent_of_their_mean_size": 65.6}}}, {"quantity": "the tetragonal phase's static permittivity normal to the film, with its fourfold axis at about 55° to the film's normal", "methods_and_checks": ["DFT, for one domain at 0 K, from structures that the learned potential PET-MAD proposed. Each functional has its own relaxations. Against measurements, the static permittivity of stress-free cells in r²SCAN+rVV10 had errors of −31 to +145% (8 values) in HfO2 and its alloys and −11 to +27% (6 values) in ZrO2 and its alloys."], "members": [{"member": "n = 0 (Hf16Zr16O64)", "note": "In every method the tetragonal cell has distorted with the cell's own period, and only 0% of the Hf and Zr that could have eight bonds keep them. That can halve its permittivity.", "r²SCAN+rVV10": 19.4, "r²SCAN": 19.0, "PBEsol": 19.4, "LDA": 20.4}, {"member": "n = 2 (Hf15Zr15Ge2O64)", "note": "In every method the tetragonal cell has distorted with the cell's own period, and only 43 to 53% of the Hf and Zr that could have eight bonds keep them. That can halve its permittivity.", "r²SCAN+rVV10": 34.8, "r²SCAN": 34.9, "PBEsol": 34.7, "LDA": 34.3}], "agreement": {"margin": 0.3, "all methods": {"on_each_member's_sign": {"agree": 2, "disagree": 0}, "on_each_pair's_order": {"agree": 1, "disagree": 0}}, "r²SCAN against r²SCAN+rVV10": {"on_each_member's_sign": {"agree": 2, "disagree": 0}, "on_each_pair's_order": {"agree": 1, "disagree": 0}, "mean_difference": -0.15, "mean_absolute_difference_as_percent_of_the_mean_size": 0.9, "mean_absolute_difference_in_changes_between_members_as_percent_of_their_mean_size": 3.2}, "PBEsol against r²SCAN+rVV10": {"on_each_member's_sign": {"agree": 2, "disagree": 0}, "on_each_pair's_order": {"agree": 1, "disagree": 0}, "mean_difference": -0.05, "mean_absolute_difference_as_percent_of_the_mean_size": 0.2, "mean_absolute_difference_in_changes_between_members_as_percent_of_their_mean_size": 0.6}, "LDA against r²SCAN+rVV10": {"on_each_member's_sign": {"agree": 2, "disagree": 0}, "on_each_pair's_order": {"agree": 1, "disagree": 0}, "mean_difference": 0.25, "mean_absolute_difference_as_percent_of_the_mean_size": 2.8, "mean_absolute_difference_in_changes_between_members_as_percent_of_their_mean_size": 9.7}}}, {"quantity": "the monoclinic phase's static permittivity normal to the film, with its long axis (when stress-free) at about 55° to the film's normal, its twofold axis at about 55° to the film's normal and the normal within its acute angle", "methods_and_checks": ["DFT, for one domain at 0 K, from structures that the learned potential PET-MAD proposed. Each functional has its own relaxations. Against measurements, the static permittivity of stress-free cells in r²SCAN+rVV10 had errors of −31 to +145% (8 values) in HfO2 and its alloys and −11 to +27% (6 values) in ZrO2 and its alloys."], "members": [{"member": "n = 0 (Hf16Zr16O64)", "note": "In every method the monoclinic cell lies 35 to 40% of the way from the pure phase to the tetragonal phase, so its permittivity can be far from an undistorted one's.", "r²SCAN+rVV10": 20.2, "r²SCAN": 20.4, "PBEsol": 20.9, "LDA": 20.4}, {"member": "n = 2 (Hf15Zr15Ge2O64)", "note": "In every method the monoclinic cell lies 33 to 38% of the way from the pure phase to the tetragonal phase, so its permittivity can be far from an undistorted one's.", "r²SCAN+rVV10": 19.6, "r²SCAN": 19.6, "PBEsol": 20.7, "LDA": 20.6}], "agreement": {"margin": 0.2, "all methods": {"on_each_member's_sign": {"agree": 2, "disagree": 0}, "on_each_pair's_order": {"agree": 0, "disagree": 0, "too_close_to_tell": 1}}, "r²SCAN against r²SCAN+rVV10": {"on_each_member's_sign": {"agree": 2, "disagree": 0}, "on_each_pair's_order": {"agree": 1, "disagree": 0}, "mean_difference": 0.1, "mean_absolute_difference_as_percent_of_the_mean_size": 0.5, "mean_absolute_difference_in_changes_between_members_as_percent_of_their_mean_size": 33.3}, "PBEsol against r²SCAN+rVV10": {"on_each_member's_sign": {"agree": 2, "disagree": 0}, "on_each_pair's_order": {"agree": 0, "disagree": 0, "too_close_to_tell": 1}, "mean_difference": 0.9, "mean_absolute_difference_as_percent_of_the_mean_size": 4.5, "mean_absolute_difference_in_changes_between_members_as_percent_of_their_mean_size": 66.7}, "LDA against r²SCAN+rVV10": {"on_each_member's_sign": {"agree": 2, "disagree": 0}, "on_each_pair's_order": {"agree": 0, "disagree": 0, "too_close_to_tell": 1}, "mean_difference": 0.6, "mean_absolute_difference_as_percent_of_the_mean_size": 3.0, "mean_absolute_difference_in_changes_between_members_as_percent_of_their_mean_size": 133.3}}}]}